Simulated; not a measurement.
{"formula": "CsBi2", "space_group": "Fd-3m", "property": "relaxed structure and ground state", "method": {"name": "r²SCAN+D4", "program": "dft", "in_general": "The crystal is relaxed with density functional theory in a plane-wave PAW code, using r²SCAN+D4, with spin. That is r²SCAN, a meta-GGA functional, with the D4 correction for dispersion forces. DFT starts from a learned potential's guess (PET-MAD or PET-OMat) where that lies near the starting structure, and from the starting structure too where the guess goes far. A few collinear magnetic orders are tried wherever a moment survives, and the relaxation keeps the starting symmetry unless such an order lowers it. All this is at 0 K, for perfectly ordered crystals, without zero-point energy, spin–orbit coupling or a Hubbard U. D4 adds an attraction between pairs of atoms, whose strength goes by their elements, their numbers of neighbours and their estimated charges, and a term for triples. For many elements the pairs' strength can change abruptly with the number of neighbours, which put steps of up to 40 meV per atom in the energies of their measured crystals as we scaled the cells. Such steps turned up with Be, Na, Mg, K, Ca, Cr, Mn, Fe, Co, Ni, Rb, Sr, Tc, Ru, Pd, In, Sn, Cs, Ba, Eu, Re, Os, Tl and Pb, though seldom with some of them. Smaller ones, of up to about 7 meV per atom, also turned up with some of the other elements, most often Mo and W."}, "notes": ["The dispersion term of r²SCAN+D4 can change abruptly with an atom's number of neighbours. As we scaled measured crystals' cells, this put steps of up to 5 meV per atom in the energies of some with Cs. We didn't check this crystal or its elements' references for such a step. One could make its cell and energy wrong."], "values": {"volume_Å3_per_atom": 38.32, "density_g_per_cm3": 7.96, "formation_energy_eV_per_atom": -0.367, "band_gap_eV": 0.0, "magnetic_order": "none"}, "structure": {"origin_choice": 2, "cell": {"a": 9.725}, "sites": [["Cs", "8a", 0.125, 0.125, 0.125], ["Bi", "16d", 0.5, 0.5, 0.5]], "relaxed_in": "r²SCAN+D4", "starting_structure": "a calculated one from the Materials Project", "before_relaxation": {"space_group": "Fd-3m", "origin_choice": 2, "cell": {"a": 9.759}, "sites": [["Cs", "8a", 0.125, 0.125, 0.125], ["Bi", "16d", 0.5, 0.5, 0.5]]}}, "notes_on_the_results": {"notes": ["Relaxed CsBi₂: space group Fd-3m, 6 atoms in the primitive cell, 38.32 Å³ per atom, 7.96 g/cm³", "Neighbours: Cs has 12 Bi at 4.03 Å and 4 Cs at 4.21 Å. Bi has 6 Bi at 3.44 Å and 6 Cs at 4.03 Å.", "Formation energy: −0.367 eV per atom, from bcc Cs (space group Im-3m) and rhombohedral Bi (space group R-3m).", "The final k-mesh (8×8×8) was chosen by PBEsol single points, as the coarsest of those tried that came within 3 meV per atom and 0.03 GPa of a run with 27,000 points. A metal's energy can swing from one mesh to the next, so the next finer ones needn't come as near.", "Magnetism: no moments. No lower state came from starting with parallel or opposed spins. The first, coarse run had moments, which died in the relaxation.", "Band gap (r²SCAN+D4): none, so it is a metal. The density of states at the Fermi level, averaged over about 0.1 eV, is 0.44 per eV per atom. It comes from the bands on a denser k-mesh, of about 3,000 points, which leaves it uncertain by about 5%."]}, "run_times": {"this_calculation": ["r²SCAN+D4 single point, 8 runs: from 4 s (6 atoms, 5×5×5 k-mesh, spin-polarised, light settings) to 20 s (12 atoms, 108 k-points, spin-polarised, light settings) on 4 vCPUs (AMD EPYC), summing to 72 s.", "r²SCAN+D4 relaxation, 3 runs (6 atoms): from 10 s (6×6×6 k-mesh, spin-polarised, 5 steps) to 21 s (8×8×8 k-mesh, 4 steps) on 4 vCPUs, summing to 42 s.", "PBEsol single point, 5 runs (6 atoms): from 8 s (432 k-points) to 2.8 min (30×30×30 k-mesh) on 4 vCPUs (Intel Xeon), summing to 3.4 min.", "r²SCAN+D4 single point with band energies (6 atoms, 8×8×8 k-mesh, bands at 132 k-points): 58 s on 4 vCPUs (Intel Xeon).", "Together these used 25 vCPU-minutes."]}}